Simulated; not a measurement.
{"formula": "CdAtBr", "space_group": "P2_1/m", "property": "effective masses", "method": {"name": "r²SCAN+rVV10 without spin–orbit coupling or phonons, as the bare bands' conductivity masses, averaged over each edge's carriers at 300 K", "program": "The DFT code and BoltzTraP2 26.3.1", "known_error": "Without spin–orbit coupling, masses in compounds of Tl, Pb, Bi, Po or At can be far off, and in our tests on two lead chalcogenides were about four times the measured ones or more."}, "notes": ["The layers lie in the ab plane.", "A carrier's mass is the harmonic mean over directions.", "The distance to the next band is the least at one k-point, among the states within 0.1 eV of the edge.", "Spin–orbit coupling on its heavy atoms can change the masses markedly.", "Coordinates of k are in the reciprocal axes of the conventional cell.", "The remaining notes are on the crystal's structure and ground state.", "Nearly all the compounds of At from which the hull is built are copies of like elements' compounds, so a missing competing phase is likelier than usual.", "Spin–orbit coupling, left out unless a result names it, is strong in At. In our r²SCAN tests it raised four astatides' formation energies by 0.2 eV per At atom, lowered KAtF₄'s by as much, and narrowed the astatides' gaps by up to 0.9 eV.", "The gap in r²SCAN+rVV10 is typically 20 to 30% too narrow, by our tests.", "With spin–orbit coupling a gap in r²SCAN+rVV10 is usually too narrow, so it needn't be nearer the real one than the gap without."], "values": {"electron_mass_mₑ": 0.22, "electron_masses_by_direction_mₑ": {"along b": 0.2, "at 3° from the normal to the bc plane": 0.21, "at 3° from c": 0.26}, "electron_mass_within_layers_mₑ": 0.21, "electron_density_of_states_mass_mₑ": 0.22, "effective_density_of_conduction_states_at_300_K_per_cm3": 2.5e+18, "conduction_bottom_at": "Γ", "distance_to_the_next_conduction_band_eV": 0.73, "hole_mass_mₑ": 0.6, "hole_masses_by_direction_mₑ": {"along b": 0.24, "at 10° from c": 1.5, "at 10° from the normal to the bc plane": 8.9}, "hole_mass_within_layers_mₑ": 0.46, "hole_density_of_states_mass_mₑ": 1.3, "effective_density_of_valence_states_at_300_K_per_cm3": 3.9e+19, "valence_top_at": "zone-boundary point k = (0.5, 0, 0)", "distance_to_the_next_valence_band_eV": 0.32}, "structure": {"cell": {"a": 7.157, "b": 4.195, "c": 6.904, "beta": 93.48}, "sites": [["Cd", "2e", 0.2465, 0.25, 0.0063], ["At", "2e", 0.6007, 0.25, 0.2663], ["Br", "2e", 0.908, 0.25, 0.7792]], "relaxed_in": "r²SCAN+rVV10", "starting_structure": "a guess, made by putting other elements into another crystal's structure, with its cell estimated from like compounds, by learned potentials and a fit to DFT's volumes"}, "ground_state": {"method": "r²SCAN+rVV10", "program": "dft", "energy_above_hull_meV_per_atom": 14, "magnetic_order": "none"}, "run_times": {"this_property": ["r²SCAN+rVV10 single point with band energies, 2 runs (6 atoms, 48 k-points): 25 s (bands at 78 k-points) and 38 s (bands at 102 k-points) on 4 vCPUs (Intel Xeon).", "r²SCAN+rVV10 single point with band energies, 4 runs (6 atoms, 48 k-points): from 18 s to 26 s (both of those: bands at 320 k-points) on 16 vCPUs (Intel Xeon), summing to 91 s.", "BoltzTraP2, band interpolation and Boltzmann transport (6 atoms, 3 bands, 570 irreducible k-points): 48 s on 4 vCPUs (AMD EPYC).", "Together these used 32 vCPU-minutes."]}}